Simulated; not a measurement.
{"formula": "C14H15N3S", "space_group": "P-1", "property": "spin–orbit splittings at the band edges", "method": {"name": "r²SCAN with spin–orbit coupling", "program": "dft", "known_error": "In our tests on 11 semiconductors with no atom heavier than tellurium, r²SCAN's split-off energies were typically 5% under the measured ones (in Carrier and Wei, arXiv:cond-mat/0403409), while its gaps are usually too narrow, and its spin splittings have had only one test against measurement (Sakano et al., arXiv:1205.3005)."}, "notes": ["The bands, and so the gap, were made self-consistent with spin–orbit coupling, with no atom moved.", "The crystal has an inversion, which with time reversal keeps every level twofold, so no band's spins are split.", "Coordinates of k are in the reciprocal axes of the conventional cell.", "The remaining notes are on the crystal's structure and ground state.", "In a crystal of molecules, the gap in r²SCAN+rVV10 was typically 35 to 45% narrower than by G₀W₀ in our tests."], "values": {"r²SCAN_gap_without_the_coupling_eV": 2.83, "r²SCAN_gap_with_the_coupling_eV": 2.83, "valence_top_at": "near k = (−0.29, 0.35, 0.44)", "conduction_bottom_at": "zone-boundary point k = (0, 0.5, 0)", "valence_spin_splitting_meV": 0, "valence_spin_splitting_coefficient_α_eV_Å": 0, "conduction_spin_splitting_meV": 0, "conduction_spin_splitting_coefficient_α_eV_Å": 0}, "structure": {"cell": {"a": 8.583, "b": 8.918, "c": 9.324, "alpha": 103.37, "beta": 95.38, "gamma": 112.37}, "sites": [["C", "2i", 0.0148, 0.1664, 0.3117], ["C", "2i", 0.0289, 0.4631, 0.7844], ["C", "2i", 0.0545, 0.3194, 0.78], ["C", "2i", 0.1156, 0.7714, 0.9016], ["C", "2i", 0.1345, 0.6186, 0.8939], ["C", "2i", 0.1848, 0.3239, 0.8871], ["C", "2i", 0.2259, 0.921, 0.0059], ["C", "2i", 0.2706, 0.6246, 0.9991], ["C", "2i", 0.2898, 0.4729, 0.9946], ["C", "2i", 0.3639, 0.9267, 0.104], ["C", "2i", 0.3858, 0.7815, 0.1007], ["C", "2i", 0.383, 0.6192, 0.6445], ["C", "2i", 0.4615, 0.3029, 0.4165], ["C", "2i", 0.4871, 0.2651, 0.5623], ["H", "2i", 0.0249, 0.7977, 0.307], ["H", "2i", 0.0708, 0.5411, 0.299], ["H", "2i", 0.1459, 0.298, 0.1825], ["H", "2i", 0.1665, 0.1294, 0.4698], ["H", "2i", 0.203, 0.2089, 0.8811], ["H", "2i", 0.2062, 0.0351, 0.0113], ["H", "2i", 0.291, 0.5005, 0.5637], ["H", "2i", 0.3166, 0.7034, 0.6621], ["H", "2i", 0.3918, 0.4776, 0.0763], ["H", "2i", 0.3826, 0.6543, 0.3737], ["H", "2i", 0.3956, 0.2828, 0.631], ["H", "2i", 0.4156, 0.5963, 0.7507], ["H", "2i", 0.4707, 0.1335, 0.5427], ["H", "2i", 0.4545, 1.0466, 0.1809], ["H", "2i", 0.4947, 0.7872, 0.1741], ["N", "2i", 0.0245, 0.2342, 0.1964], ["N", "2i", 0.1687, 0.188, 0.3872], ["N", "2i", 0.3147, 0.2678, 0.3368], ["S", "2i", 0.1684, 0.9344, 0.6331]], "relaxed_in": "r²SCAN+rVV10", "starting_structure": "a measured one from the Crystallography Open Database"}, "ground_state": {"method": "r²SCAN+rVV10", "program": "dft", "energy_above_hull_meV_per_atom": 185, "magnetic_order": "none"}, "notes_on_the_results": {"notes": ["Without the coupling, neither edge is a threefold level that lies clear of the other bands, so no split-off energy is given.", "The remaining notes are on the crystal's structure and ground state.", "Its volume ends 7% smaller than in the measured structure from which it began. The calculation leaves out thermal and zero-point expansion."]}, "run_times": {"this_property": ["r²SCAN single point, 2 runs (66 atoms): 7 s (18 k-points) and 20 s (64 k-points) on 16 vCPUs (AMD EPYC).", "r²SCAN single point with band energies, 2 runs (66 atoms, 18 k-points): 16 s (bands at 76 k-points) and 23 s (bands at 60 k-points) on 16 vCPUs (AMD EPYC).", "r²SCAN+SOC single point with band energies (66 atoms, 18 k-points, with a search for the band edges over many further k-points): 23 s on 16 vCPUs (AMD EPYC).", "Together these used 24 vCPU-minutes."]}}